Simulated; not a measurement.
{"formula": "Zn5Te4S", "space_group": "Imm2", "property": "point defect", "of": {"defect": "F on Te's site", "site": ["Te", "4d", 0, 0.3048, 0.2916]}, "method": {"name": "HSE06 supercell at one k-point, with the atoms held where r²SCAN+rVV10 left them after a search in PBEsol, and corrected for its size", "program": "VASP 6.6.1, with our DFT code for the band gap and the permittivities, and pydefect 0.10.1 for the correction"}, "notes": ["Charges from +1 to −1 were calculated, in a supercell of 50 atoms whose images lie 10.3 Å apart. There, at one mean-value k-point, away from Γ, VASP relaxed 13 defect structures with PBEsol, and then, with r²SCAN+rVV10, the best at each charge that the defect held. A relaxation stops, often at its first step in the second functional, once it is predicted to gain under 4 meV more in the first or 8 meV in the second, and that gain is counted. One that runs out of steps may have up to 50 meV left. The size correction (after Kumagai and Oba) uses a static permittivity of 10.1 to 10.5 by axis. Of two sites it is on the one that is lowest at a charge of +1, by 0.01 eV in PBEsol. Its other charges were started only there, and on another site its levels may differ.", "Only the nearest neighbours are listed, so longer bonds may be left out.", "The remaining notes are on the crystal's structure and ground state.", "The gap in r²SCAN+rVV10 is typically 20 to 30% too narrow, by our tests.", "With spin–orbit coupling a gap in r²SCAN+rVV10 is usually too narrow, so it needn't be nearer the real one than the gap without."], "structure": {"cell": {"a": 4.204, "b": 21.059, "c": 5.909}, "sites": [["Zn", "2a", 0, 0, 0], ["Zn", "4d", 0, 0.2007, 0.0522], ["Zn", "4d", 0, 0.4113, 0.0535], ["Te", "4d", 0, 0.0953, 0.2894], ["Te", "4d", 0, 0.3048, 0.2916], ["S", "2b", 0, 0.5, 0.2928]], "relaxed_in": "r²SCAN+rVV10", "starting_structure": "a calculated one, made by putting other elements into a structure from the Materials Project or the Crystallography Open Database and relaxing it with the learned potential PET-OMat"}, "values": {"host_band_gap_eV": 1.97, "stable_charges": [1, -1], "transition_levels": [{"charges": "+1/-1", "above_valence_band_eV": 1.28, "below_conduction_band_eV": 0.69}]}, "ground_state": {"method": "r²SCAN+rVV10", "program": "our DFT code", "energy_above_hull_meV_per_atom": 30, "magnetic_order": "none"}, "notes_on_the_results": {"notes": ["VASP then ran HSE06 on four of the defect's structures and on the perfect cell, with the atoms held. Those are the states that were stable in r²SCAN or might become so, and the hybrid hasn't tested any other charge. The valence-band top is the perfect cell's highest level, moved by r²SCAN's step from its k-point to the true top, and the gap of 2.0 eV is HSE06's by our DFT code. These values leave out spin–orbit coupling, which narrows the ground state's gap by 0.16 eV.", "As the Fermi level rises through the gap, the defect's charge goes from +1 to −1. (+1/−1) lies 1.28 eV above the valence-band top and 0.69 eV below the conduction-band bottom. It takes more than one electron at once (negative U), and there the charge 0 lies 0.50 eV higher.", "Counting from the valence-band top, the study from r²SCAN+rVV10's energies, in the same gap, has (+1/−1) at 1.11 eV.", "At a charge of +1, it has 2 Zn at 1.99 Å, where Te had 4 Zn at 2.61 to 2.65 Å (of which 2 Zn are now 3.44 to 3.82 Å away), and lies 0.8 Å off the site. At a charge of −1, it has 3 Zn at 1.96 to 2.78 Å, where Te had 4 Zn at 2.61 to 2.65 Å (of which 1 Zn is now 3.12 Å away), and lies 1.3 Å off the site, and 2 Zn atoms have moved 0.8 to 0.9 Å towards the defect's site."], "on_the_method": {"known_error": "Twenty donors' levels were 0.13 eV from measured ones on average, but the eight deeper than 0.1 eV were 0.3 off and the worst 1.2."}}, "run_times": {"this_property": ["Our DFT code, r²SCAN single point, 2 runs (10 atoms): 11 s (40 k-points) and 23 s (200 k-points) on 4 vCPUs (AMD EPYC).", "Our DFT code, r²SCAN single point with band energies, 3 runs (10 atoms): from 10 s (40 k-points, bands at 8 k-points) to 23 s (40 k-points, bands at 60 k-points) on 4 vCPUs, summing to 46 s.", "Our DFT code, HSE06 single point with band energies (10 atoms, 48 k-points, bands at 1 k-point): 91 s on 16 vCPUs (AMD EPYC).", "Our DFT code, r²SCAN DFPT Γ-point phonons, permittivity and Born charges with their ground state (10 atoms, 64 k-points, 432-point k-mesh for the density and further k-points of its own for the field's response): 7.2 min on 4 vCPUs (Intel Xeon Platinum 8488C).", "pydefect, finite-size charge corrections, 16 runs: 2 to 3 s each on 4 vCPUs (AMD EPYC), summing to 37 s.", "Its runs, timed or not, include those on the perfect crystal, and the semilocal search for the defect's structures."]}}